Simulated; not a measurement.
{"material": "amorphous B₀.₉La₀.₁O₁.₅ on GaN", "family": "amorphous insulators on GaN and silicon carbide", "design": {"channel": "GaN", "host": "B", "guest": "La", "share": 0.1, "nitrogen": 0}, "what": "one cell of amorphous B₀.₉La₀.₁O₁.₅", "formula": "La5B45O75", "method": "Quenched from the melt with the learned potential PET-MAD, which also gave the vibrations, and relaxed with its cell in r²SCAN (our DFT code). The gap with vibrations is from one snapshot, so its difference from the gap at rest is noisy. A gap is at Γ. It passes over one filled level for every 20 anions, and up to as many empty ones that are spread over fewer than ten atoms. The optical permittivity is from r²SCAN in VASP.", "check_against_measurements": {"summary": "Barriers for holes were compared with 18 photoemission values from three groups, mostly of simple oxides on GaN. A change of insulator within one group's values was 0.63 eV off, against 1.03 eV for predicting no change, but among the metal oxides alone it was hardly better than predicting no change. Barriers for electrons failed the same check (1.6 eV off, no better than no change), and oxynitrides, the interface's own dipole and the other properties are unchecked.", "properties": {"barrier for holes": {"bar": "missed, with an error in a change of 0.63 eV, where 0.5 was allowed and predicting no change gives 1.03", "least_change_taken_as_resolved": "0.65 eV"}}, "failed": {"barrier for electrons": "an error in a change of 1.63 eV, against a bar of 0.50 and 1.60 for predicting no change"}}, "known_limit": "Against 12 measured cases on GaN and SiC, ten of this method's conduction edges were within about 0.8 eV, as often high as low. MgO's was about 3 eV too low, and that of an oxide of Al and Ti 1.5 eV too high. So a change in the barrier for electrons between insulators was no better than predicting none.", "caveats": ["By our own rule, a cell is partly crystallised if its cations' strongest Bragg peak is over half a perfect crystal's. Glassy ones have 0.15 to 0.4 of it, and some lie between.", "The hybrid's gaps of these glasses can miss those of real films by about 2 eV either way. Silica's is 9.9 eV against a measured 8.9 (Afanas'ev and Stesmans, 2000), and MgO's barriers on GaN are 2.3 eV for holes and 0.1 for electrons, against a measured 1.2 and 2.8 (Supardan and colleagues, 2019)."], "quench_ps": 15.0, "partly_crystallised": false, "density_g_cm3": 2.427, "optical_permittivity_zz": 2.291, "gap_ev": {"r2scan": 4.723, "hse06": 6.613, "dielectric_dependent_pbe0": 9.251, "dielectric_dependent_pbe0_with_vibrations": 9.068}, "cations": {"B": {"anions_around": 3.067, "median_bond_angstrom": 1.374}, "La": {"anions_around": 7.2, "median_bond_angstrom": 2.542}}, "largest_force_left_ev_angstrom": 0.057, "structure_from_learned_potential": {"lattice_angstrom": [[11.862, 0.0, 0.0], [0.0, 11.862, 0.0], [0.0, 0.0, 11.862]], "sites_fractional": [["B", 0.5402, 0.1913, 0.562], ["O", 0.6498, 0.49, 0.24], ["O", 0.6392, 0.776, 0.8383], ["O", 0.4395, 0.7959, 0.1955], ["B", 0.6686, 0.2916, 0.776], ["B", 0.7945, 0.0257, 0.7112], ["O", 0.7953, 0.0527, 0.5986], ["B", 0.6632, 0.6663, 0.8357], ["B", 0.0729, 0.502, 0.3395], ["B", 0.3804, 0.1133, 0.6616], ["B", 0.2148, 0.367, 0.2365], ["O", 0.0108, 0.003, 0.3699], ["O", 0.8313, 0.9732, 0.2895], ["O", 0.1629, 0.1272, 0.3861], ["O", 0.1691, 0.4103, 0.5527], ["B", 0.6266, 0.8964, 0.1139], ["B", 0.5723, 0.204, 0.0145], ["O", 0.7718, 0.241, 0.7589], ["B", 0.9364, 0.936, 0.3139], ["B", 0.1873, 0.5225, 0.5192], ["O", 0.7056, 0.9007, 0.0331], ["B", 0.2402, 0.1842, 0.3196], ["O", 0.2531, 0.5961, 0.5709], ["O", 0.1814, 0.2442, 0.6566], ["O", 0.3055, 0.1245, 0.2448], ["O", 0.7624, 0.6341, 0.8898], ["O", 0.897, 0.25, 0.257], ["La", 0.8249, 0.8438, 0.8978], ["O", 0.636, 0.8338, 0.2128], ["O", 0.6038, 0.096, 0.5671], ["La", 0.3906, 0.6423, 0.6894], ["O", 0.8048, 0.3937, 0.1589], ["O", 0.1263, 0.6973, 0.7815], ["B", 0.9981, 0.4561, 0.7721], ["O", 0.4035, 0.4853, 0.8348], ["O", 0.2338, 0.5576, 0.0191], ["O", 0.7062, 0.5319, 0.0515], ["O", 0.0766, 0.4176, 0.8406], ["O", 0.5307, 0.7473, 0.3643], ["B", 0.8754, 0.2908, 0.7459], ["B", 0.0287, 0.6627, 0.734], ["O", 0.7557, 0.3596, 0.3512], ["O", 0.0276, 0.2554, 0.1019], ["B", 0.334, 0.8143, 0.9051], ["B", 0.799, 0.7319, 0.4829], ["B", 0.7487, 0.1336, 0.113], ["La", 0.4107, 0.4421, 0.0399], ["B", 0.7106, 0.0799, 0.5253], ["B", 0.204, 0.6472, 0.0786], ["B", 0.7943, 0.5585, 0.9778], ["O", 0.586, 0.2908, 0.5275], ["O", 0.9443, 0.744, 0.7032], ["O", 0.039, 0.8906, 0.6035], ["O", 0.9176, 0.7784, 0.0886], ["O", 0.5762, 0.2277, 0.7706], ["O", 0.8603, 0.665, 0.2425], ["B", 0.7199, 0.4718, 0.1487], ["O", 0.9654, 0.8307, 0.2771], ["O", 0.5624, 0.4667, 0.6267], ["B", 0.888, 0.6063, 0.3399], ["B", 0.2723, 0.0176, 0.2118], ["O", 0.027, 0.794, 0.9305], ["O", 0.0853, 0.0679, 0.6837], ["O", 0.674, 0.1476, 0.0274], ["O", 0.9062, 0.0302, 0.7586], ["B", 0.821, 0.3344, 0.2585], ["B", 0.584, 0.4054, 0.5294], ["O", 0.5258, 0.9516, 0.094], ["B", 0.6693, 0.436, 0.3407], ["B", 0.1858, 0.1334, 0.6556], ["O", 0.0004, 0.5561, 0.7112], ["O", 0.4085, 0.8364, 0.9941], ["O", 0.1263, 0.5536, 0.4251], ["O", 0.3912, 0.2866, 0.842], ["B", 0.4729, 0.1977, 0.8307], ["O", 0.2694, 0.7091, 0.1512], ["B", 0.6111, 0.4853, 0.731], ["O", 0.9588, 0.5171, 0.3241], ["B", 0.5759, 0.7365, 0.4725], ["B", 0.9786, 0.1109, 0.7204], ["O", 0.5478, 0.3034, 0.0577], ["La", 0.538, 0.9496, 0.8739], ["La", 0.0646, 0.4341, 0.0339], ["O", 0.3169, 0.3933, 0.6842], ["O", 0.2419, 0.2986, 0.3266], ["B", 0.0869, 0.9382, 0.6951], ["O", 0.327, 0.9596, 0.132], ["B", 0.3716, 0.387, 0.7877], ["B", 0.7609, 0.0621, 0.3093], ["O", 0.1233, 0.9034, 0.7924], ["B", 0.5414, 0.791, 0.2616], ["O", 0.8945, 0.4007, 0.7536], ["B", 0.2243, 0.3504, 0.6315], ["O", 0.2574, 0.3603, 0.1333], ["O", 0.9009, 0.5323, 0.9876], ["O", 0.7075, 0.1109, 0.2194], ["O", 0.2753, 0.0659, 0.6404], ["B", 0.1172, 0.0317, 0.339], ["O", 0.4407, 0.5981, 0.1513], ["O", 0.4265, 0.1802, 0.5809], ["B", 0.9112, 0.7594, 0.2051], ["O", 0.0869, 0.6736, 0.0877], ["O", 0.6001, 0.5938, 0.7703], ["O", 0.5014, 0.1462, 0.9377], ["O", 0.1743, 0.9734, 0.2574], ["B", 0.1301, 0.7946, 0.8548], ["O", 0.8614, 0.1435, 0.0899], ["O", 0.2246, 0.7949, 0.9283], ["O", 0.4254, 0.097, 0.7655], ["B", 0.9344, 0.2165, 0.1469], ["O", 0.5111, 0.7125, 0.5591], ["O", 0.7175, 0.9772, 0.7758], ["B", 0.0182, 0.7467, 0.0353], ["O", 0.8393, 0.6312, 0.4402], ["O", 0.6651, 0.4068, 0.7924], ["O", 0.1275, 0.4465, 0.2535], ["O", 0.9642, 0.2208, 0.7158], ["B", 0.3816, 0.6899, 0.1658], ["O", 0.3838, 0.8159, 0.802], ["B", 0.9543, 0.8104, 0.608], ["B", 0.4182, 0.8936, 0.1029], ["O", 0.879, 0.8076, 0.5233], ["O", 0.6045, 0.4638, 0.4327], ["O", 0.7288, 0.0937, 0.4143], ["O", 0.691, 0.7622, 0.4858]]}, "structure_after_r2scan": {"lattice_angstrom": [[12.012, -0.026, 0.133], [-0.026, 11.882, -0.383], [0.133, -0.383, 11.428]], "sites_fractional": [["B", 0.5399, 0.1838, 0.5588], ["O", 0.6552, 0.4847, 0.2385], ["O", 0.6476, 0.779, 0.8503], ["O", 0.4409, 0.807, 0.1965], ["B", 0.6676, 0.29, 0.777], ["B", 0.795, 0.0188, 0.7056], ["O", 0.7936, 0.0464, 0.5913], ["B", 0.6701, 0.6689, 0.8446], ["B", 0.0564, 0.4943, 0.3442], ["B", 0.3786, 0.1088, 0.6558], ["B", 0.2105, 0.3686, 0.24], ["O", 0.0112, 0.0176, 0.3831], ["O", 0.8458, 0.9871, 0.2767], ["O", 0.1614, 0.1442, 0.4012], ["O", 0.1581, 0.3933, 0.5716], ["B", 0.6279, 0.911, 0.1211], ["B", 0.5737, 0.2062, 0.0157], ["O", 0.7695, 0.2384, 0.7544], ["B", 0.9413, 0.9475, 0.3196], ["B", 0.1765, 0.4984, 0.5259], ["O", 0.7153, 0.9182, 0.0473], ["B", 0.2396, 0.1976, 0.3329], ["O", 0.2583, 0.5694, 0.5536], ["O", 0.1851, 0.2371, 0.682], ["O", 0.3072, 0.1342, 0.2564], ["O", 0.7702, 0.6404, 0.894], ["O", 0.9023, 0.2478, 0.2339], ["La", 0.8309, 0.8538, 0.9045], ["O", 0.6313, 0.855, 0.2244], ["O", 0.6037, 0.0903, 0.5668], ["La", 0.3891, 0.6244, 0.6813], ["O", 0.804, 0.3837, 0.141], ["O", 0.1251, 0.6938, 0.7706], ["B", 0.993, 0.4556, 0.7595], ["O", 0.4148, 0.4844, 0.8429], ["O", 0.2343, 0.5556, 0.0272], ["O", 0.7115, 0.5281, 0.0461], ["O", 0.0744, 0.4217, 0.8244], ["O", 0.5229, 0.7613, 0.3702], ["B", 0.8728, 0.2855, 0.7372], ["B", 0.0247, 0.6614, 0.7291], ["O", 0.7609, 0.3551, 0.3421], ["O", 0.0228, 0.25, 0.0629], ["B", 0.337, 0.8116, 0.8989], ["B", 0.7923, 0.7368, 0.4885], ["B", 0.751, 0.1275, 0.0958], ["La", 0.4133, 0.4416, 0.0517], ["B", 0.7102, 0.0769, 0.5215], ["B", 0.2044, 0.652, 0.0841], ["B", 0.8012, 0.5621, 0.9763], ["O", 0.5858, 0.2817, 0.5255], ["O", 0.9431, 0.7455, 0.7068], ["O", 0.044, 0.8802, 0.6001], ["O", 0.9224, 0.7855, 0.0946], ["O", 0.5752, 0.2267, 0.7736], ["O", 0.856, 0.6751, 0.2462], ["B", 0.7222, 0.464, 0.1395], ["O", 0.9655, 0.8366, 0.2935], ["O", 0.5582, 0.4598, 0.6339], ["B", 0.8808, 0.6106, 0.3387], ["B", 0.2721, 0.0279, 0.2162], ["O", 0.0332, 0.7972, 0.9317], ["O", 0.0875, 0.0611, 0.6882], ["O", 0.6741, 0.1482, 0.0149], ["O", 0.9054, 0.0243, 0.7525], ["B", 0.824, 0.329, 0.2419], ["B", 0.5837, 0.3957, 0.5309], ["O", 0.5276, 0.9563, 0.0914], ["B", 0.6734, 0.4285, 0.3374], ["B", 0.187, 0.1268, 0.6637], ["O", 0.9898, 0.556, 0.7036], ["O", 0.4106, 0.8369, 0.9897], ["O", 0.0939, 0.5268, 0.4497], ["O", 0.3914, 0.2875, 0.8485], ["B", 0.471, 0.1965, 0.8337], ["O", 0.2702, 0.7203, 0.1558], ["B", 0.61, 0.4831, 0.7403], ["O", 0.9511, 0.5229, 0.3108], ["B", 0.5746, 0.7402, 0.4747], ["B", 0.9778, 0.1044, 0.7171], ["O", 0.5551, 0.3079, 0.0654], ["La", 0.5381, 0.9475, 0.8632], ["La", 0.0651, 0.4356, 0.026], ["O", 0.3123, 0.3935, 0.6957], ["O", 0.2393, 0.3123, 0.3372], ["B", 0.0925, 0.9328, 0.6944], ["O", 0.3301, 0.9645, 0.1365], ["B", 0.375, 0.3862, 0.7955], ["B", 0.7676, 0.0686, 0.2994], ["O", 0.1316, 0.9008, 0.7919], ["B", 0.5378, 0.8063, 0.2675], ["O", 0.8925, 0.3959, 0.7419], ["B", 0.2183, 0.3433, 0.6511], ["O", 0.2577, 0.3562, 0.1342], ["O", 0.9068, 0.5388, 0.9872], ["O", 0.7142, 0.1135, 0.2089], ["O", 0.2747, 0.0606, 0.6331], ["B", 0.1151, 0.0484, 0.3482], ["O", 0.4366, 0.6064, 0.1646], ["O", 0.4265, 0.1726, 0.574], ["B", 0.9121, 0.7664, 0.2134], ["O", 0.09, 0.682, 0.0902], ["O", 0.6039, 0.5937, 0.7815], ["O", 0.4964, 0.1476, 0.9421], ["O", 0.1696, 0.9902, 0.2566], ["B", 0.1342, 0.7929, 0.8514], ["O", 0.8622, 0.1297, 0.0632], ["O", 0.229, 0.7899, 0.9232], ["O", 0.423, 0.0959, 0.762], ["B", 0.9352, 0.2093, 0.1162], ["O", 0.5157, 0.7029, 0.5626], ["O", 0.7197, 0.9708, 0.7723], ["B", 0.0225, 0.7521, 0.038], ["O", 0.8319, 0.6323, 0.4455], ["O", 0.6654, 0.4058, 0.7966], ["O", 0.1183, 0.4414, 0.2539], ["O", 0.961, 0.2127, 0.7084], ["B", 0.3799, 0.6999, 0.1727], ["O", 0.3873, 0.81, 0.7912], ["B", 0.9535, 0.8093, 0.6104], ["B", 0.421, 0.8981, 0.1032], ["O", 0.8708, 0.8126, 0.5335], ["O", 0.6061, 0.4525, 0.4338], ["O", 0.7279, 0.0984, 0.4086], ["O", 0.687, 0.77, 0.4838]]}, "run_times": ["r²SCAN and HSE06 on the channel's crystal in our DFT code (4 atoms): 11 s on 16 vCPUs (Intel Xeon).", "melt, quench and vibrations of the glass with PET-MAD, 6 runs (125 atoms): 1,026 to 1,188 s each on 4 vCPUs (Intel Xeon).", "r²SCAN relaxation of the glass in our DFT code, 6 runs (125 atoms): 302 to 1,343 s each on 16 vCPUs (AMD EPYC, Intel Xeon).", "levels of the glass in our DFT code, once with HSE06 and twice with dielectric-dependent PBE0, 6 runs (125 atoms): 295 to 780 s each on 16 vCPUs (Intel Xeon).", "melt and quench of the insulator on the channel with PET-MAD, 10 runs (307 atoms): 1,076 to 1,894 s each on 16 vCPUs (AMD EPYC, Intel Xeon).", "r²SCAN relaxation of the stack in our DFT code, 10 runs (397 atoms): 549 to 1,030 s each on 16 vCPUs (Intel Xeon)."]}